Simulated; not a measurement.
{"formula": "LaVO4", "space_group": "P2_1/c", "property": "spin–orbit splittings at the band edges", "method": {"name": "r²SCAN with spin–orbit coupling", "program": "dft", "known_error": "In our tests on 11 semiconductors with no atom heavier than tellurium, r²SCAN's split-off energies were typically 5% under the measured ones (in Carrier and Wei, arXiv:cond-mat/0403409), while its gaps are usually too narrow, and its spin splittings have had only one test against measurement (Sakano et al., arXiv:1205.3005)."}, "notes": ["The bands, and so the gap, were made self-consistent with spin–orbit coupling, with no atom moved.", "The crystal has an inversion, which with time reversal keeps every level twofold, so no band's spins are split.", "Coordinates of k are in the reciprocal axes of the conventional cell.", "The remaining notes are on the crystal's structure and ground state.", "A real form can lie above another if it is made at high pressure or temperature. DFT can also misrank two forms, as r²SCAN puts rutile above anatase, and hcp Co above bcc.", "In our tests on thirteen oxides of pentavalent V, the gap in r²SCAN was from 13% narrower than the measured one to 30% wider, and more often wider."], "caution": "The crystal's structure or ground state is in some doubt; see the notes after the results.", "values": {"r²SCAN_gap_without_the_coupling_eV": 3.94, "r²SCAN_gap_with_the_coupling_eV": 3.94, "valence_top_at": "zone-boundary point k = (0.5, 0, 0)", "conduction_bottom_at": "near k = (0.42, 0.36, 0.04)", "valence_spin_splitting_meV": 0, "valence_spin_splitting_coefficient_α_eV_Å": 0, "conduction_spin_splitting_meV": 0, "conduction_spin_splitting_coefficient_α_eV_Å": 0}, "measured": ["Measured: band gap 3.5 eV (monoclinic monazite, powder)."], "structure": {"cell": {"a": 6.723, "b": 7.29, "c": 8.399, "beta": 125.72}, "sites": [["La", "4e", 0.1756, 0.1564, 0.2781], ["V", "4e", 0.3137, 0.6649, 0.1988], ["O", "4e", 0.1115, 0.6562, 0.6141], ["O", "4e", 0.1815, 0.0016, 0.7541], ["O", "4e", 0.3424, 0.6054, 0.0181], ["O", "4e", 0.3911, 0.2203, 0.1184]], "relaxed_in": "r²SCAN", "starting_structure": "a measured one from the Crystallography Open Database"}, "ground_state": {"method": "r²SCAN", "program": "dft", "energy_above_hull_meV_per_atom": 10, "magnetic_order": "none"}, "notes_on_the_results": {"notes": ["Without the coupling, neither edge is a threefold level that lies clear of the other bands, so no split-off energy is given.", "The remaining notes are on the crystal's structure and ground state.", "The crystal lies 10 meV per atom above another structure of this formula, one from the Materials Project in space group I4_1/amd."]}, "run_times": {"this_property": ["r²SCAN+SOC single point with band energies (24 atoms, 36 k-points, with a search for the band edges): 19 min on 16 vCPUs (AMD EPYC)."]}}